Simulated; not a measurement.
{"formula": "CoZnSn", "space_group": "Pnma", "property": "plasma frequency and Fermi velocity", "method": {"name": "r²SCAN", "program": "The DFT code and BoltzTraP2 26.3.1", "known_error": "In our tests on 28 metals, its plasma frequencies missed the measured ones by 13% in the median and were mostly too high, most of all in the magnets Fe and FeSn, at 1.7 and 2.6 times the measured."}, "notes": ["BoltzTraP2 interpolated the bands from 432 irreducible k-points. The sums over the Fermi surface are at 300 K, without spin–orbit coupling. The plasma frequency is Drude's, unscreened. All electrons are taken to have one mean free path λ, which isn't calculated. Correlations that make electrons heavier are left out.", "These are the figures of the magnetic order that is given, and can change much with that order.", "The remaining notes are on the crystal's structure and ground state.", "r²SCAN puts the magnetic metals Cr, Fe and Co too low in energy beside many of their compounds, so one that has been made can seem unstable, most of all where that element is among its competing phases. r²SCAN puts grey tin, the reference for Sn, about 0.1 eV per atom too far below white tin, the metal (against the real difference in Mehl et al., arXiv:2010.07168). So a metal's formation energy can be about 0.1 eV too high for each Sn atom, as our fit to measured intermetallics also finds, with a wide scatter. That changes its energy above the hull only where elemental Sn is a competing phase."], "caution": "The crystal's structure or ground state is in some doubt; see the notes after the results.", "structure": {"cell": {"a": 8.157, "b": 4.166, "c": 5.91}, "sites": [["Co", "4c", 0.1107, 0.25, 0.002], ["Zn", "4c", 0.3659, 0.25, 0.248], ["Sn", "4c", 0.3628, 0.25, 0.7565]], "relaxed_in": "r²SCAN", "starting_structure": "a calculated one from the Alexandria database"}, "values": {"plasma_frequency_eV": 3.04, "rms_fermi_velocity_1e5_m_per_s": 3.27, "resistivity_times_mean_free_path_1e-16_ohm_m2": 19.0, "lowest_plasma_frequency_eV": 2.41, "highest_plasma_frequency_eV": 3.96, "resistivity_times_mean_free_path_along_best_axis_1e-16_ohm_m2": 11.2, "resistivity_times_mean_free_path_along_worst_axis_1e-16_ohm_m2": 29.5}, "ground_state": {"method": "r²SCAN", "program": "dft", "energy_above_hull_meV_per_atom": 81, "magnetic_order": "antiferromagnetic"}, "notes_on_the_results": {"notes": ["The plasma frequency is 3.96 eV along b, 2.50 along c and 2.41 along a, with a root mean square of 3.04. On their own k-mesh, these sums have 0.55 states per eV and atom at the Fermi level.", "The resistivity times λ is 11.2 × 10⁻¹⁶ Ω m² along b, 28.5 along a and 29.5 along c, with a harmonic mean of 19.0.", "The remaining notes are on the crystal's structure and ground state.", "DFT often gives a metal weak moments that the real one lacks, so this one's may not be real."]}, "run_times": {"this_property": ["r²SCAN single point with band energies, 5 runs (12 atoms, 420 k-points, spin-polarised): from 65 s (bands at 84 k-points) to 2.0 min (bands at 184 k-points) on 16 vCPUs, summing to 7.5 min.", "BoltzTraP2, band interpolation and Boltzmann transport, 3 runs (12 atoms): from 6 s (16 bands, 84 irreducible k-points) to 8 s (16 bands, 432 irreducible k-points) on 4 vCPUs (AMD EPYC), summing to 20 s.", "Together these used 2.0 vCPU-hours."]}}